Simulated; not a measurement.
{"formula": "K2Na4Be2O5", "space_group": "P4_2/mnm", "property": "point defect", "of": {"defect": "Li on Be's site"}, "method": {"name": "r²SCAN supercell at one k-point, searched from several starting structures in PBEsol, corrected for its size, and set against HSE06's band edges", "program": "VASP 6.6.1, with our DFT code for the band edges and the permittivity, and pydefect 0.10.1 for the correction", "known_error": "Twenty-four acceptors' levels were 0.26 eV from measured ones on average, and mostly too deep, and localised holes were up to 0.8 eV too deep; formation energies were 0.5 eV off for Schottky and Frenkel pairs, nearly all in halides, and a like calculation of neutral oxygen vacancies was 0.8 eV off."}, "notes": ["Charges from +1 to −1 were calculated, in a supercell of 104 atoms whose images lie 11.8 Å apart. There, at one mean-value k-point, away from Γ, VASP relaxed eight defect structures with PBEsol, and then, with r²SCAN, the best at each charge that the defect held. A relaxation stops, often at its first step in the second functional, once it is predicted to gain under 4 meV more in the first or 8 meV in the second, and that gain is counted. One that runs out of steps may have up to 50 meV left. The size correction (after Kumagai and Oba) uses a static permittivity of 6.4 to 7.3 by axis.", "The remaining notes are on the crystal's structure and ground state.", "The gap in r²SCAN is typically 20 to 30% too narrow, by our tests."], "caution": "Some of these results are doubtful; see the notes after them.", "structure": {"cell": {"a": 5.923, "c": 9.948}, "sites": [["K", "4f", 0.32, 0.32, 0], ["Na", "4d", 0, 0.5, 0.25], ["Na", "4e", 0, 0, 0.2256], ["Be", "4g", 0.1873, 0.8127, 0], ["O", "2a", 0, 0, 0], ["O", "8j", 0.2257, 0.2257, 0.3619]], "relaxed_in": "r²SCAN", "starting_structure": "a calculated one from the Materials Project"}, "values": {"host_band_gap_eV": 4.14, "stable_charges": [0, -1], "further_charges_may_be_stable": true, "transition_levels": [{"charges": "0/-1", "above_valence_band_eV": 1.83, "below_conduction_band_eV": 2.31, "kind": "hole localised at the defect"}], "formation_energy_with_fermi_level_at_valence_band_top_eV": {"+1": 1.29, "0": 0.44, "-1": 2.27}, "formation_energy_with_fermi_level_in_mid_gap_eV": 0.2, "growth_for_these_energies": {"favours_the_defect": "most", "chemical_potentials_from_elements_at_0_K_eV": {"Li": -2.37, "Be": -5.5}, "in_equilibrium_with": ["solid K₂O₂ from the Materials Project", "solid Li₂O from the Materials Project", "solid Na₂O from the Materials Project"]}, "unpaired_electrons": {"0": 1, "-1": 0}, "capture_of_a_carrier": {"charge_before": 0, "captures": "electron", "zero_phonon_line_eV": 2.31, "relaxation_energy_eV": 0.9, "mean_phonon_energy_meV": 60, "huang_rhys_factor": 15.1, "classical_barrier_to_nonradiative_capture_eV": 0.55, "emission_peak_if_radiative_eV": 1.41, "emission_width_at_300_K_eV": 0.61}}, "ground_state": {"method": "r²SCAN", "program": "our DFT code", "energy_above_hull_meV_per_atom": 0, "magnetic_order": "none"}, "notes_on_the_results": {"notes": ["Aligned by the mean electrostatic potential, HSE06's valence-band top lies 0.80 eV below r²SCAN's, and its conduction-band bottom 0.18 eV above r²SCAN's, whose gap is 3.17 eV with the supercell's settings. Unless it is said below, a deep level stays put while those edges move, so its depth changes by that edge's shift.", "At the level (0/−1) the hole is localised on a pair of O that were 3.06 Å apart. Its energy is taken from the orbital that it empties, in the distorted cell with that orbital filled, since r²SCAN would spread it out, and moves with the valence-band top from r²SCAN to HSE06. It isn't known whether the defect can turn positive, since no starting structure put a second hole into the first one's distortion.", "At a charge of −1, it has 3 O at 1.80 to 1.84 Å, where Be had 3 O at 1.56 Å. At a charge of 0 the defect has the localised hole. It is shared by two O, which close from 3.06 to 2.82 Å and hold 58% and 27% of its orbital.", "At a charge of 0 the defect can capture an electron from the conduction-band bottom, which frees 2.31 eV. The atoms then move, by 2.3 amu^½ Å in mass-weighted distance, and give 0.90 eV to phonons, so the emission peaks at 1.41 eV. Of that relaxation, 0.39 eV is the correction for the cell's size, mostly for the ions' polarisation beyond it. The motion and its forces are only those within the cell. By the forces that set off that motion, the phonons' mean energy is 60 meV, and so the Huang–Rhys factor is 15. That makes the band 0.55 eV wide at half its height in the cold, and 0.61 eV at 300 K. The two states' parabolas cross 0.55 eV up, which is the classical barrier to capture without light. Any error in HSE06's gap passes into these energies. Stiff modes rule the phonons' mean energy, so the Huang–Rhys factor is a lower bound. In our tests in GaN, this method's emission peaks were 0.15 to 0.9 eV too low.", "By this method a hole also traps itself in the perfect crystal, by 0.70 eV, so no more than the rest of its depth binds it to the defect.", "O₂ is taken as no richer than at 1000 K and 1 bar, and all else is at 0 K. With the Fermi level less than 1.88 eV below the conduction-band bottom its energy is below zero, so it would form until it had pushed the Fermi level back. The supercell's shape and volume were held, and the strain around this Li reaches its images, so the formation energies may be too high or too low.", "Only the nearest neighbours are listed, so longer bonds may be left out. HSE06 often makes so wide a gap too narrow, by a few tenths of an eV or, in the widest, by over 2 eV, so levels may lie further from one edge or both than is given, and one just inside the true gap may be missed. The edges' error also passes into the formation energies of charged states, and of those with a shallow or localised carrier."]}, "run_times": {"this_property": ["Our DFT code, r²SCAN single point (26 atoms, 36 k-points): 16 s on 4 vCPUs (Intel Xeon).", "Our DFT code, HSE06 single point with band energies (26 atoms, 18 k-points, bands at 1 k-point): 33 s on 16 vCPUs (AMD EPYC).", "Our DFT code, r²SCAN single point with band energies (26 atoms, 75 k-points, bands at 4 k-points): 12 s on 4 vCPUs (Intel Xeon).", "Our DFT code, r²SCAN DFPT Γ-point phonons, permittivity and Born charges with their ground state (26 atoms, 36 k-points, further k-points of its own for the field's response): 37 s on 16 vCPUs (AMD EPYC).", "pydefect, finite-size charge corrections, 15 runs: 2 to 3 s each on 4 vCPUs, summing to 38 s.", "Its runs, timed or not, include those on the perfect crystal, and any on an element, but not those behind its hull of competing phases."]}}